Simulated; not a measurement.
{"formula": "Y6Sc2Al", "space_group": "P4_2/mnm", "property": "relaxed structure and formation energy", "method": {"name": "r²SCAN", "program": "dft", "known_error": "On alloys and other crystals with few anions or none in our tests, it missed measured formation enthalpies by 0.05 eV per atom and volumes by 1.5% on average. Its competing phases and elements may have used any of our builds. Put on one zero, their energies agreed within 0.13 meV per atom in nine of ten, but about one magnetic run in fifty ended in another state."}, "notes": ["A learned potential took the relaxation's first steps, and DFT finished it. No distortion of lower symmetry was looked for, except any that an order of spins or orbitals brings, so the crystal may be unstable against one.", "The hull is built from a list of measured and predicted phases of these elements, in the same method. Most of those were relaxed by a learned potential and then loosely by DFT, which in a few left the potential's cell as it was.", "In our tests the cohesive energies of 22 transition metals missed by 0.4 eV per atom on average, and a compound carries its elements' errors in proportion.", "The states at the Fermi level are averaged over about 0.1 eV.", "A label such as Y1 counts that element's sites, in the structure's order.", "The formation energy is relative to hcp Y (ferromagnetic in r²SCAN, unlike the real metal; the moments lower that metal by about 40 meV per Y atom), hcp Sc (ferromagnetic in r²SCAN, unlike the real metal; the moments lower that metal by about 40 meV per Sc atom) and fcc Al.", "Our list of phases has no other structure of this formula, so none was compared.", "r²SCAN can give a metal moments that are too large, or that the real one lacks, and can choose the wrong order."], "values": {"formation_energy_eV_per_atom": -0.038, "energy_above_hull_meV_per_atom": 87, "cohesive_energy_eV_per_atom": 4.08, "band_gap_eV": 0.0, "states_at_fermi_level_per_eV_per_atom": 1.0, "unenhanced_sommerfeld_coefficient_mJ_per_K2_per_mol_of_atoms": 2.37, "density_g_per_cm3": 4.07, "volume_Å3_per_atom": 29.48, "magnetic_order": "antiferromagnetic", "kind_of_order_is_decided_in_this_method": true, "net_moment_μB_per_formula_unit": 0.0, "dimensions_of_bonding": 3, "is_polar": false, "nearest_neighbours_Å": {"Y–Al": 3.13, "Y–Sc": 3.26}, "neighbours": {"Y1": "2 Al at 3.16 Å, 7 Y (1 at 3.42, 2 at 3.47 and 4 at 3.63 Å) and 4 Sc (2 at 3.47 and 2 at 3.54 Å)", "Y2": "1 Al at 3.13 Å, 3 Sc (1 at 3.26 and 2 at 3.33 Å) and 9 Y at 3.47 to 3.86 Å", "Sc": "10 Y at 3.26 to 3.54 Å", "Al": "8 Y (4 at 3.13 and 4 at 3.16 Å) [cube]"}, "lowest_mixture_of_other_formulas": [{"formula": "Y", "share_of_atoms": 0.667}, {"formula": "Sc2Al", "space_group": "P6_3/mmc", "share_of_atoms": 0.333, "formation_energy_eV_per_atom": -0.376, "structure_is_from": "the Materials Project"}], "energy_above_that_mixture_meV_per_atom": 87}, "structure": {"cell": {"a": 9.998, "c": 5.309}, "sites": [["Y", "4f", 0.379, 0.379, 0], ["Y", "8i", 0.0385, 0.3109, 0], ["Sc", "4g", 0.2864, 0.7136, 0], ["Al", "2a", 0, 0, 0]], "relaxed_in": "r²SCAN", "before_relaxation": {"source": "a calculated one from the Alexandria database", "space_group": "P4_2/mnm", "cell": {"a": 9.974, "c": 5.247}, "sites": [["Y", "4f", 0.3784, 0.3784, 0], ["Y", "8i", 0.0396, 0.3117, 0], ["Sc", "4g", 0.2873, 0.7127, 0], ["Al", "2a", 0, 0, 0]]}}, "run_times": {"relaxation_and_ground_state": ["The learned potential PET-MAD, first guess at the structure, which DFT may not use (18 atoms): 11 s on 4 vCPUs (AMD EPYC).", "r²SCAN single point, 2 runs (18 atoms): 14 s (80 k-points, light settings) and 68 s (24 k-points, spin-polarised) on 4 vCPUs.", "r²SCAN single point, 17 runs (spin-polarised): from 14 s (18 atoms, 80 k-points, light settings) to 2.4 min (36 atoms, 54 k-points, light settings) on 16 vCPUs, summing to 16 min.", "r²SCAN relaxation, 2 runs (18 atoms, 72 k-points, spin-polarised, 4 steps): 35 to 65 s each on 16 vCPUs (Intel Xeon).", "r²SCAN single point with band energies (18 atoms, 180 k-points, bands at 103 k-points, spin-polarised): 55 s on 16 vCPUs (AMD EPYC).", "Together these used 5.0 vCPU-hours."]}}